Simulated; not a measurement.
{"material": "amorphous SiO₂/largely crystalline HfO₂ with an oxide layer of 50% P and 50% Tc", "family": "dipole layers between amorphous silica and largely crystalline hafnia", "design": {"dopant": "P", "codopant": "Tc", "share": 50}, "added_cations_1e14_per_cm2": {"P": 3.63, "Tc": 3.63}, "method": "Learned potentials made this structure. NEP89 quenched the two films, and PET-MAD relaxed them, and then, with every mass set to 25 u, melted the middle of the stack at 5000 K, held it at 3200 K for 4.5 ps, cooled it to 1400 K in 9 ps and then to 100 K, and relaxed it. r²SCAN at 500 eV (PAW, Γ point, dipole correction) then relaxed it for up to 12 steps, towards 0.12 eV/Å. Atoms tagged 0 stayed where the potentials put them, and those tagged 2 moved as one body. The undoped stacks' and crystalline oxides' values were calculated beforehand in the DFT code, with the same PAW files. A threshold shift is the vacuum step of a blank, which is the same stack with a layer of HfO₂, less this stack's. In trials with P alone, no chain of bonds joined the silica to the hafnia in 3 of 16 cells. The shift of such a cell is that of two separate faces with the oxide between them, and not of a bonded gate stack. In trials with Tc alone, no chain of bonds joined the silica to the hafnia in 8 of 11 cells. The shift of such a cell is that of two separate faces with the oxide between them, and not of a bonded gate stack.", "check_against_measurements": "This method missed its check: for six elements, differences between mean shifts were 0.32 V off, where 0.25 was allowed and predicting no change gives 0.44. That supports a large change's direction, and not its size. The other quantities are unchecked. No measured shift was compared for P. No measured shift was compared for Tc.", "limits": "There is no silicon channel, gate metal or fixed charge, and the layer was put at the interface by hand. The potentials have no explicit long-range electrostatics. PET-MAD's energies favour large dipoles more than r²SCAN's do, so it probably exaggerates differences between layers. The slab's free faces can set its gap. The melt's height is fixed by an assumed volume for each oxide, which the added thickness mostly repeats.", "note": "This is one small glass. Its step scatters from glass to glass by 0.6 to 1.2 V, depending on the layer, so only the mean of many is a prediction. A state's shares are as the DFT code divides it among the atoms, and another division would give other shares.", "zero_of_the_shifts": "The blank only adds HfO₂ to HfO₂, which should shift nothing, yet its vacuum step lies 0.26 ± 0.05 V from that of the stack with no layer, for an unknown cause. So the zero of these shifts is unsure by about that much, and those from the blank were mostly more negative than the measured ones.", "r2SCAN": {"vacuum_step_hafnia_less_silica_eV": -2.678, "slab_gap_eV": 0.386, "highest_filled_state_shares": {"Si": 0.01, "O": 0.93, "Hf": 0.01, "Tc": 0.0, "P": 0.05}, "lowest_empty_state_shares": {"Si": 0.0, "O": 0.46, "Hf": 0.03, "Tc": 0.5, "P": 0.0}, "threshold_shift_V": 1.15, "largest_force_left_eV_per_angstrom": 0.06, "dopants": {"P": {"effective_coordination_number": 3.87, "oxygen_bond_angstrom": 1.534, "share_of_its_oxygens_on_Si": 0.07, "share_of_its_oxygens_on_Hf": 0.67}, "Tc": {"effective_coordination_number": 4.17, "oxygen_bond_angstrom": 1.762, "share_of_its_oxygens_on_Si": 0.15, "share_of_its_oxygens_on_Hf": 0.5}}, "Si_O_Si_bridges": 46, "oxygens_on_one_Si": 4, "O_O_bonds": 0}, "structure_from_the_learned_potentials": {"cell_angstrom": [10.5, 10.5, 32.0], "elements": "Si O O O O O O O O O Si O Si O O Si Si Si O O O O Si O O O O O Si O O Si O O O Si Si O O O O O O O O Si O Si O O Si Si Si O Si Si Si Si O O Si O O Si O O O Si O O Si O O O Hf Hf Hf O O Hf Hf O O O O Hf O O O Hf O O Hf O O O Hf O O Hf Hf Hf O Hf O O O O Hf O Hf O O O Hf Hf O O O O Hf O Hf O Hf O O O O Hf O O O O O O O Hf O O O O Hf Hf Tc Tc Tc O O O O O O O O O O O O P O O O O O O O O Tc P P O O P O O", "tags": "10111111100010110000100100100100111111000100100010111111100011001100011121121111111122221112121212122121122122222111212221212212122211211121122211111111111111111111111111111111", "positions_angstrom": [[6.879, 4.237, 11.732], [1.604, 3.578, 8.886], [9.096, 1.653, 9.718], [10.336, 3.461, 10.96], [7.881, 5.432, 12.061], [8.148, 9.771, 10.179], [7.201, 10.436, 12.654], [5.94, 4.655, 10.448], [5.643, 9.406, 10.746], [5.848, 6.997, 9.249], [1.526, 3.075, 7.353], [8.261, 9.441, 5.622], [9.251, 2.297, 11.179], [1.726, 1.472, 7.288], [9.931, 7.09, 12.1], [0.562, 7.743, 13.042], [8.939, 3.014, 6.268], [4.393, 4.19, 7.295], [9.164, 0.213, 7.745], [5.529, 4.785, 6.237], [4.214, 1.08, 10.846], [5.599, 0.946, 6.451], [9.341, 0.075, 6.128], [0.302, 9.34, 13.15], [7.541, 5.536, 7.806], [2.897, 3.779, 6.69], [3.929, 2.25, 13.281], [0.413, 10.182, 5.866], [8.28, 0.438, 9.066], [2.003, 7.444, 12.368], [4.138, 5.215, 8.528], [7.196, 8.347, 6.254], [1.534, 5.267, 10.958], [7.446, 7.968, 11.97], [0.557, 9.909, 10.574], [0.56, 0.044, 12.089], [1.615, 9.075, 9.67], [6.398, 1.757, 14.004], [1.435, 9.415, 8.106], [3.192, 10.084, 6.218], [8.231, 4.339, 5.565], [9.899, 1.179, 12.177], [5.116, 2.912, 7.991], [6.744, 0.899, 8.78], [8.495, 6.762, 9.9], [7.1, 5.345, 6.247], [7.702, 2.66, 7.292], [7.386, 6.855, 8.75], [3.05, 9.361, 10.34], [7.171, 6.848, 5.567], [1.334, 3.774, 10.473], [4.94, 5.778, 9.817], [3.178, 1.695, 11.954], [7.796, 2.911, 11.553], [4.413, 10.157, 10.074], [8.47, 6.81, 11.526], [7.113, 9.446, 11.411], [1.708, 10.411, 6.849], [7.702, 8.119, 7.784], [9.097, 1.572, 5.476], [5.266, 2.916, 13.915], [5.834, 4.053, 12.934], [4.488, 10.1, 8.446], [6.295, 1.896, 7.589], [1.526, 7.471, 9.774], [2.024, 0.663, 12.418], [5.653, 8.899, 6.272], [4.717, 10.113, 6.837], [10.487, 3.394, 6.779], [2.456, 2.918, 11.224], [2.275, 6.666, 10.974], [3.87, 6.411, 10.831], [4.618, 6.054, 26.523], [3.729, 9.076, 22.894], [7.551, 8.948, 19.538], [6.057, 9.558, 24.997], [10.172, 0.896, 22.144], [9.458, 9.489, 19.102], [1.538, 4.283, 21.256], [6.941, 0.727, 22.269], [4.99, 7.873, 22.146], [6.44, 9.288, 22.891], [6.074, 2.554, 22.875], [9.987, 6.209, 22.735], [2.177, 6.056, 26.472], [0.807, 2.557, 24.991], [9.869, 9.556, 26.523], [4.942, 0.807, 24.705], [4.043, 3.989, 20.928], [6.096, 4.369, 22.046], [9.004, 9.66, 22.374], [10.191, 7.807, 24.709], [7.196, 7.574, 16.349], [4.943, 7.806, 24.71], [1.313, 0.537, 18.361], [10.193, 4.307, 24.707], [10.018, 4.349, 21.987], [2.177, 2.557, 26.465], [7.912, 7.446, 20.934], [8.723, 4.305, 26.1], [6.06, 2.556, 25.002], [7.971, 5.634, 19.634], [9.869, 6.056, 26.523], [8.638, 7.8, 22.764], [7.618, 4.562, 18.024], [4.942, 4.305, 24.709], [2.218, 0.804, 24.51], [8.008, 4.558, 21.622], [0.808, 6.057, 24.997], [2.177, 9.56, 26.47], [3.47, 4.304, 26.097], [7.428, 2.559, 26.479], [7.47, 4.302, 24.516], [7.763, 7.2, 18.333], [4.163, 5.69, 19.463], [0.594, 4.976, 18.309], [7.47, 0.812, 24.516], [1.094, 10.024, 22.742], [7.469, 7.806, 24.515], [4.618, 9.556, 26.521], [3.471, 0.805, 26.095], [1.797, 8.62, 19.636], [6.057, 6.055, 24.999], [3.995, 9.579, 18.179], [3.472, 7.805, 26.098], [7.427, 9.56, 26.47], [4.98, 1.361, 18.966], [2.22, 4.308, 24.511], [5.459, 8.815, 20.336], [8.722, 7.806, 26.099], [9.871, 2.555, 26.52], [10.191, 0.806, 24.705], [4.84, 9.693, 13.617], [6.992, 0.24, 20.266], [4.618, 2.554, 26.524], [5.994, 6.18, 22.894], [1.02, 8.785, 16.978], [2.952, 0.28, 22.588], [7.428, 6.057, 26.472], [2.456, 2.498, 19.711], [4.925, 0.678, 21.666], [2.22, 7.806, 24.515], [0.807, 9.556, 24.995], [8.723, 0.806, 26.1], [0.515, 8.666, 18.563], [4.703, 0.049, 19.926], [6.149, 10.405, 14.367], [10.462, 7.002, 18.698], [2.788, 2.296, 22.203], [5.476, 0.411, 15.835], [9.054, 7.18, 15.859], [5.035, 4.152, 17.974], [4.829, 7.201, 18.354], [0.527, 2.94, 18.256], [9.836, 4.834, 19.966], [8.491, 1.856, 21.936], [5.047, 3.644, 15.358], [7.084, 2.654, 16.514], [6.607, 5.692, 15.949], [2.675, 3.293, 21.083], [3.826, 6.728, 21.063], [0.316, 5.508, 16.445], [6.076, 5.2, 20.174], [9.365, 5.099, 14.418], [2.424, 5.305, 18.656], [5.019, 8.137, 16.137], [6.416, 9.131, 17.801], [0.578, 7.022, 14.502], [6.28, 4.095, 16.769], [10.018, 6.109, 15.245], [1.096, 1.795, 19.096], [7.291, 9.171, 15.021], [0.256, 1.568, 20.369], [4.924, 8.547, 17.589], [0.266, 2.652, 22.938], [3.021, 10.496, 20.445]]}, "structure_after_r2SCAN": {"cell_angstrom": [10.5, 10.5, 32.0], "elements": "Si O O O O O O O O O Si O Si O O Si Si Si O O O O Si O O O O O Si O O Si O O O Si Si O O O O O O O O Si O Si O O Si Si Si O Si Si Si Si O O Si O O Si O O O Si O O Si O O O Hf Hf Hf O O Hf Hf O O O O Hf O O O Hf O O Hf O O O Hf O O Hf Hf Hf O Hf O O O O Hf O Hf O O O Hf Hf O O O O Hf O Hf O Hf O O O O Hf O O O O O O O Hf O O O O Hf Hf Tc Tc Tc O O O O O O O O O O O O P O O O O O O O O Tc P P O O P O O", "tags": "10111111100010110000100100100100111111000100100010111111100011001100011121121111111122221112121212122121122122222111212221212212122211211121122211111111111111111111111111111111", "positions_angstrom": [[6.84, 4.219, 11.738], [1.604, 3.578, 8.886], [9.093, 1.658, 9.715], [10.303, 3.491, 10.951], [7.806, 5.437, 12.089], [8.139, 9.791, 10.21], [7.133, 10.398, 12.699], [5.882, 4.65, 10.482], [5.621, 9.396, 10.75], [5.848, 6.997, 9.249], [1.526, 3.075, 7.353], [8.261, 9.441, 5.622], [9.237, 2.311, 11.166], [1.726, 1.472, 7.288], [9.9, 7.03, 12.102], [0.498, 7.72, 13.044], [8.939, 3.014, 6.268], [4.393, 4.19, 7.295], [9.164, 0.213, 7.745], [5.529, 4.785, 6.237], [4.177, 1.053, 10.84], [5.599, 0.946, 6.451], [9.341, 0.075, 6.128], [0.226, 9.315, 13.128], [7.541, 5.536, 7.806], [2.897, 3.779, 6.69], [3.892, 2.183, 13.263], [0.413, 10.182, 5.866], [8.28, 0.438, 9.066], [1.955, 7.4, 12.42], [4.138, 5.215, 8.528], [7.196, 8.347, 6.254], [1.574, 5.234, 10.988], [7.438, 7.971, 11.969], [0.533, 9.9, 10.562], [0.519, 0.023, 12.075], [1.592, 9.058, 9.662], [6.351, 1.685, 14.099], [1.435, 9.415, 8.106], [3.192, 10.084, 6.218], [8.231, 4.339, 5.565], [9.884, 1.184, 12.165], [5.116, 2.912, 7.991], [6.744, 0.899, 8.78], [8.484, 6.741, 9.909], [7.1, 5.345, 6.247], [7.702, 2.66, 7.292], [7.386, 6.855, 8.75], [3.032, 9.327, 10.33], [7.171, 6.848, 5.567], [1.312, 3.764, 10.466], [4.922, 5.791, 9.816], [3.123, 1.638, 11.937], [7.776, 2.908, 11.553], [4.39, 10.134, 10.062], [8.431, 6.789, 11.526], [7.085, 9.438, 11.406], [1.708, 10.411, 6.849], [7.702, 8.119, 7.784], [9.097, 1.572, 5.476], [5.232, 2.821, 13.887], [5.821, 3.985, 12.965], [4.488, 10.1, 8.446], [6.295, 1.896, 7.589], [1.479, 7.457, 9.813], [1.995, 0.592, 12.43], [5.653, 8.899, 6.272], [4.717, 10.113, 6.837], [10.487, 3.394, 6.779], [2.375, 2.847, 11.228], [2.258, 6.659, 11.0], [3.856, 6.451, 10.829], [4.233, 6.068, 26.571], [3.359, 9.051, 22.92], [7.273, 8.871, 19.56], [5.672, 9.571, 25.045], [9.786, 0.904, 22.19], [9.152, 9.479, 19.081], [1.301, 4.289, 21.342], [6.527, 0.714, 22.31], [4.632, 7.842, 22.177], [6.056, 9.284, 22.936], [5.746, 2.544, 22.934], [9.726, 6.256, 22.824], [1.791, 6.07, 26.52], [0.421, 2.57, 25.04], [9.484, 9.569, 26.571], [4.557, 0.82, 24.754], [3.787, 3.916, 21.006], [5.892, 4.37, 22.136], [8.649, 9.636, 22.47], [9.806, 7.82, 24.757], [7.014, 7.451, 16.352], [4.558, 7.819, 24.758], [1.073, 0.556, 18.406], [9.807, 4.32, 24.755], [9.808, 4.44, 22.016], [1.791, 2.57, 26.513], [7.621, 7.432, 20.991], [8.337, 4.318, 26.148], [5.674, 2.569, 25.05], [7.702, 5.562, 19.661], [9.484, 6.069, 26.571], [8.298, 7.792, 22.833], [7.415, 4.48, 18.102], [4.557, 4.318, 24.757], [1.833, 0.817, 24.558], [7.797, 4.514, 21.706], [0.422, 6.07, 25.045], [1.791, 9.573, 26.518], [3.085, 4.317, 26.146], [7.042, 2.572, 26.527], [7.085, 4.315, 24.564], [7.545, 7.158, 18.403], [3.914, 5.592, 19.517], [0.347, 4.972, 18.31], [7.085, 0.825, 24.564], [0.742, 10.053, 22.755], [7.084, 7.819, 24.563], [4.232, 9.569, 26.569], [3.085, 0.818, 26.143], [1.448, 8.658, 19.718], [5.671, 6.068, 25.047], [3.734, 9.409, 18.179], [3.086, 7.818, 26.147], [7.042, 9.573, 26.518], [4.645, 1.222, 18.849], [1.835, 4.321, 24.559], [5.148, 8.713, 20.353], [8.336, 7.819, 26.147], [9.485, 2.568, 26.568], [9.806, 0.819, 24.753], [4.733, 9.621, 13.541], [6.487, 0.172, 20.255], [4.232, 2.567, 26.572], [5.698, 6.196, 22.946], [0.83, 8.887, 17.018], [2.6, 0.258, 22.636], [7.042, 6.07, 26.52], [2.176, 2.478, 19.792], [4.568, 0.678, 21.648], [1.834, 7.819, 24.563], [0.422, 9.57, 25.043], [8.338, 0.819, 26.148], [0.24, 8.697, 18.562], [4.417, -0.056, 19.884], [6.035, 10.286, 14.329], [10.227, 7.024, 18.609], [2.441, 2.276, 22.296], [5.346, 0.26, 15.804], [8.88, 7.043, 15.918], [4.794, 4.062, 18.018], [4.608, 7.07, 18.389], [0.218, 2.943, 18.368], [9.622, 4.932, 20.017], [8.078, 1.712, 21.763], [4.94, 3.558, 15.348], [6.839, 2.514, 16.706], [6.429, 5.572, 16.023], [2.406, 3.266, 21.161], [3.53, 6.657, 21.095], [0.224, 5.466, 16.428], [5.824, 5.151, 20.272], [9.299, 5.043, 14.389], [2.162, 5.238, 18.726], [4.784, 7.978, 16.148], [6.151, 9.026, 17.823], [0.418, 7.054, 14.54], [6.033, 3.968, 16.811], [9.905, 6.065, 15.236], [0.817, 1.79, 19.168], [7.099, 8.966, 14.997], [-0.002, 1.512, 20.443], [4.69, 8.394, 17.586], [-0.172, 2.674, 22.969], [2.765, 10.465, 20.438]]}, "run_times": ["melt and quench of 2 cells with the learned potential PET-MAD, 64 runs (176 atoms): 3,109 to 8,227 s each on 4 vCPUs (AMD EPYC, Intel Xeon).", "r²SCAN relaxation, 126 runs (176 atoms): 161 to 2,006 s each on 16 vCPUs (AMD EPYC, Intel Xeon).", "HSE06 single point, 3 runs (176 atoms): 823 to 1,023 s each on 16 vCPUs (AMD EPYC)."]}